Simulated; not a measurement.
{"formula": "Ba3Ag2", "space_group": "I4/mmm", "property": "electric field gradients and quadrupole couplings", "method": {"name": "r²SCAN+rVV10", "program": "dft", "known_error": "In our tests on 74 crystals, 83 quadrupole couplings of various elements lay typically 10% from the measured ones, and within 25% four times in five, though small ones can be far off."}, "notes": ["The gradients are for atoms at rest. Vzz is the tensor's principal value of largest size. A coupling is the size of eQVzz/h, for the isotope's tabulated quadrupole moment Q (Stone, IAEA, INDC(NDS)-0833, 2021). A site's number counts its element's sites in the structure's order."], "caution": "Some of these results are doubtful; see the notes after them.", "structure": {"cell": {"a": 4.081, "c": 23.189}, "sites": [["Ba", "2a", 0, 0, 0], ["Ba", "4e", 0, 0, 0.1701], ["Ag", "4e", 0, 0, 0.412]], "relaxed_in": "r²SCAN+rVV10", "starting_structure": "a calculated one from the Alexandria database"}, "values": {"sites": {"Ba1": {"Vzz_1e21_V_per_m2": 0.13, "asymmetry": 0.0, "Vzz_axis": "along c (towards a neighbouring Ba)", "isotope": "137Ba", "quadrupole_coupling_size_MHz": 0.765, "highest_NQR_line_MHz": 0.383}, "Ba2": {"Vzz_1e21_V_per_m2": -1.72, "asymmetry": 0.0, "Vzz_axis": "along c", "isotope": "137Ba", "quadrupole_coupling_size_MHz": 9.8, "highest_NQR_line_MHz": 4.9}, "Ag": {"Vzz_1e21_V_per_m2": 0.87, "asymmetry": 0.0}}}, "ground_state": {"method": "r²SCAN+rVV10", "program": "dft", "energy_above_hull_meV_per_atom": 16, "magnetic_order": "none"}, "notes_on_the_results": {"notes": ["At Ba1, a coarser mesh of k-points changes the gradient by 26%.", "At Ag, a coarser mesh of k-points may change the gradient by up to a quarter, or by 0.04 × 10²¹ V/m² where it is small.", "The remaining notes are on the crystal's structure and ground state.", "Another structure of this formula, one from the Materials Project in space group R-3, lies 10 meV per atom below the crystal."]}, "run_times": {"this_property": ["r²SCAN+rVV10 single point with electric field gradients (5 atoms, 2,048 k-points): 11 s on 16 vCPUs (AMD EPYC).", "r²SCAN+rVV10 single point with electric field gradients (5 atoms, 1,024 k-points): 21 s on 4 vCPUs (AMD EPYC).", "Together these used 4.3 vCPU-minutes."]}}